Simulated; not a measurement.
{"material": "amorphous Cu₅₃Ta₁₆Zr₁₆B₁₅", "family": "amorphous metals", "design": {"base": "Cu", "second": "Zr", "second_percent": 16, "third": "Ta", "third_percent": 16, "fourth": "B", "fourth_percent": 15}, "nominal_atomic_percent": {"B": 15.0, "Cu": 53.0, "Ta": 16.0, "Zr": 16.0}, "method": "One cell of this glass, which learned potentials quenched from the melt and DFT then relaxed. One cell's values scatter about the glass's. So fast a quench leaves more disorder than a real glass has, and the composition may really crystallise or unmix. VASP then calculated the cells in r²SCAN at one k-point, without spin. A cell counts as relaxed if no force is over 0.15 eV/Å. For the moduli, our DFT code relaxed the atoms of this cell further, to a tolerance of 0.01 eV/Å, in r²SCAN at one k-point, at VASP's volume and with spin treated as in VASP. No atom moved by more than 0.07 Å. Our DFT code then relaxed the atoms again under each of six strains, at ±1%. A cell gives no moduli if an atom then moves by over 0.15 Å. One k-point is coarse for a metal, so a finer mesh could move the moduli either way. The moduli are Voigt's averages, an upper bound. Neighbours are counted within the mean of their solid-angle shells (but within 0.4 Å of the sum of their covalent radii for a pair of B or P with B, Si, P or Ge), and their means are over the atoms. The mean bond length averages each kind of bond's median. The formation energy is from the elements' crystals and molecules, whose runs had their own cutoff and k-meshes, with no correction.", "check_against_measurements": {"summary": "Against measurements on amorphous metals, this method's mean error, and its root-mean-square error in a change, were: density 3% high and 9% (31 cases); Young's modulus 9% low and 17% (58 cases, and 2 with no value). Over amorphous materials of all sorts, they were 1% high and 2% for 50 bond lengths, and 1% high and 13% for 53 coordination numbers. No formation energy or thermal conductivity was compared. Magnetisations were compared almost only for alloys rich in Fe, Co and Ni. The spins start parallel, so a dilute alloy can keep a moment here and really be no ferromagnet, as Co₄₅Y₅₅ did, with 0.12 T. Moduli for which DFT relaxed the atoms under strain, as here, weren't compared with measurements. In those that were, a learned potential proposed how the atoms shift, which relaxes them less fully, and so gives stiffer values. So this record's method is probably further below measured moduli, on average, than that comparison shows.", "properties": {"density": {"bar": "missed, with an error in a change of 9%, against a bar of 5.5% and 80% for predicting no change", "least_change_taken_as_resolved": "10%"}, "Young's modulus": {"bar": "unchecked", "least_change_taken_as_resolved": "22%"}}}, "atoms_in_the_cell": {"B": 15, "Cu": 53, "Ta": 16, "Zr": 16}, "density_g_per_cm3": 9.574, "youngs_modulus_gpa": 102.149, "mean_coordination": 11.66, "mean_bond_length_angstrom": 2.671, "formation_energy_ev_per_atom": -0.017, "bulk_modulus_gpa": 157.051, "shear_modulus_gpa": 36.702, "failures": [], "structure_from_the_learned_potential": {"cubic_cell_side_angstrom": 11.102, "positions_angstrom": {"B": [[6.657, 7.645, 9.556], [8.936, 0.154, 1.881], [10.081, 2.698, 6.021], [7.199, 1.968, 8.584], [7.865, 10.603, 4.906], [2.905, 4.382, 10.251], [0.221, 2.742, 7.325], [1.626, 3.747, 6.997], [8.593, 3.395, 5.844], [3.764, 10.871, 6.946], [5.909, 2.966, 2.166], [10.836, 1.541, 8.46], [5.831, 8.624, 6.291], [3.419, 0.143, 0.977], [5.502, 2.035, 5.453]], "Cu": [[1.369, 3.733, 2.851], [7.689, 9.597, 7.012], [4.11, 0.645, 10.009], [0.499, 10.986, 4.215], [8.828, 7.076, 7.207], [8.492, 8.499, 9.271], [6.528, 0.514, 9.783], [1.829, 0.057, 10.541], [1.584, 8.449, 3.634], [10.55, 0.75, 6.538], [9.67, 9.897, 5.49], [5.127, 1.353, 7.597], [0.893, 8.646, 9.614], [8.188, 5.417, 5.469], [8.601, 4.778, 11.064], [6.878, 8.009, 2.312], [3.657, 3.417, 6.322], [7.794, 5.819, 9.066], [3.256, 6.552, 3.351], [2.192, 1.438, 3.17], [5.48, 10.652, 0.728], [8.83, 3.384, 2.122], [5.151, 7.802, 4.436], [2.688, 9.974, 8.465], [5.171, 6.375, 1.869], [7.095, 10.285, 3.012], [3.286, 7.251, 0.745], [4.377, 3.116, 9.428], [1.676, 10.603, 1.986], [10.276, 8.926, 7.695], [7.287, 1.383, 2.195], [6.801, 4.656, 1.509], [10.869, 1.632, 1.902], [0.922, 3.925, 9.177], [5.469, 8.317, 0.099], [2.649, 5.032, 1.266], [3.334, 9.435, 10.852], [1.746, 11.022, 6.388], [7.455, 6.931, 0.28], [0.427, 10.765, 8.549], [6.725, 3.599, 9.895], [10.259, 5.812, 9.348], [4.504, 5.717, 5.572], [5.637, 1.914, 0.365], [1.209, 8.486, 1.01], [0.056, 1.88, 10.408], [6.362, 5.745, 3.858], [4.615, 3.89, 0.855], [2.921, 10.362, 4.387], [1.083, 7.23, 7.605], [0.766, 8.974, 5.833], [3.542, 1.292, 5.434], [3.378, 7.727, 9.127]], "Ta": [[1.09, 2.528, 5.177], [8.912, 0.127, 8.774], [7.648, 1.258, 6.435], [10.49, 7.015, 4.834], [6.027, 6.865, 7.494], [10.94, 4.3, 0.649], [0.646, 6.336, 2.4], [1.758, 5.419, 5.154], [9.264, 1.295, 4.047], [1.461, 6.22, 10.374], [10.0, 7.372, 0.259], [5.587, 10.616, 5.415], [8.865, 6.091, 2.565], [10.218, 4.192, 4.072], [7.822, 9.81, 0.362], [7.044, 3.219, 4.137]], "Zr": [[4.131, 9.117, 2.422], [4.036, 3.872, 3.616], [5.443, 9.621, 8.532], [2.329, 1.737, 8.224], [5.108, 5.821, 10.231], [10.512, 10.409, 0.036], [10.639, 5.026, 6.852], [2.382, 2.385, 0.615], [8.532, 1.868, 0.002], [9.148, 3.265, 8.467], [3.144, 5.337, 7.953], [4.735, 1.032, 2.921], [9.91, 9.127, 2.78], [6.273, 3.917, 7.091], [3.367, 8.336, 6.323], [7.703, 8.038, 4.846]]}}, "structure_relaxed_by_dft": {"cubic_cell_side_angstrom": 11.1, "positions_angstrom": {"B": [[6.748, 7.779, 9.591], [8.883, 0.107, 1.856], [10.062, 2.611, 6.009], [7.311, 1.993, 8.606], [7.795, 10.643, 4.941], [3.003, 4.447, 10.247], [0.223, 2.707, 7.309], [1.64, 3.732, 6.965], [8.623, 3.402, 5.81], [3.775, 10.812, 6.98], [5.831, 2.959, 2.204], [10.764, 1.493, 8.386], [5.813, 8.621, 6.386], [3.38, 0.231, 1.023], [5.48, 2.1, 5.501]], "Cu": [[1.404, 3.729, 2.856], [7.725, 9.647, 7.031], [4.051, 0.688, 10.029], [0.49, 11.028, 4.157], [8.954, 7.04, 7.199], [8.634, 8.536, 9.224], [6.44, 0.632, 9.75], [1.795, 0.106, 10.629], [1.711, 8.352, 3.519], [10.55, 0.643, 6.482], [9.637, 9.879, 5.33], [5.111, 1.331, 7.6], [0.558, 8.449, 9.477], [8.184, 5.429, 5.404], [8.566, 4.771, 11.08], [6.986, 8.018, 2.341], [3.683, 3.355, 6.453], [7.904, 5.936, 9.161], [3.359, 6.467, 3.339], [2.171, 1.421, 3.087], [5.441, 10.75, 0.692], [8.844, 3.349, 2.091], [5.123, 7.727, 4.559], [2.665, 9.97, 8.567], [5.272, 6.432, 1.83], [7.106, 10.3, 3.024], [3.266, 7.303, 0.889], [4.361, 3.152, 9.368], [1.756, 10.475, 2.025], [10.269, 9.033, 7.477], [7.237, 1.389, 2.164], [6.81, 4.599, 1.539], [10.875, 1.636, 1.865], [0.968, 3.938, 9.186], [5.451, 8.376, 0.122], [2.648, 5.063, 1.329], [3.318, 9.487, 10.982], [1.761, 10.923, 6.429], [7.409, 6.896, 0.325], [0.41, 10.728, 8.611], [6.734, 3.64, 9.859], [10.383, 5.939, 9.205], [4.491, 5.668, 5.629], [5.585, 2.019, 0.372], [1.142, 8.498, 0.903], [0.039, 1.857, 10.356], [6.313, 5.719, 3.864], [4.612, 4.015, 0.863], [2.886, 10.336, 4.384], [0.986, 7.21, 7.41], [0.775, 8.999, 5.587], [3.516, 1.249, 5.465], [3.262, 7.763, 9.245]], "Ta": [[1.081, 2.489, 5.144], [8.906, 0.178, 8.793], [7.658, 1.322, 6.42], [10.524, 6.951, 4.85], [6.225, 6.868, 7.502], [10.88, 4.329, 0.616], [0.602, 6.328, 2.38], [1.798, 5.408, 5.152], [9.231, 1.227, 4.001], [1.487, 6.188, 10.455], [9.999, 7.304, 0.243], [5.587, 10.584, 5.442], [8.858, 6.074, 2.597], [10.214, 4.132, 4.029], [7.745, 9.743, 0.353], [7.083, 3.2, 4.112]], "Zr": [[4.31, 9.156, 2.52], [4.022, 3.691, 3.773], [5.432, 9.6, 8.576], [2.272, 1.693, 8.208], [5.125, 5.937, 10.182], [10.47, 10.401, 0.065], [10.604, 4.926, 6.783], [2.374, 2.477, 0.567], [8.524, 1.838, 0.007], [9.214, 3.338, 8.549], [3.114, 5.369, 7.968], [4.714, 1.018, 2.948], [9.899, 9.057, 2.756], [6.275, 3.939, 7.083], [3.325, 8.353, 6.388], [7.676, 8.059, 4.883]]}}, "run_times": ["tight r²SCAN relaxation in our DFT code, 6 runs (100 atoms): 33 to 125 s each on 16 vCPUs (AMD EPYC).", "r²SCAN relaxations in our DFT code at a strain of each sign, 30 runs (100 atoms): 61 to 158 s each on 16 vCPUs (AMD EPYC, Intel Xeon)."]}